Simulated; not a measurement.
{"formula": "HfZrNi", "space_group": "Cm", "property": "relaxed structure and formation energy", "method": {"name": "r²SCAN", "program": "dft", "known_error": "On alloys and other crystals with few anions or none in our tests, it missed measured formation enthalpies by 0.05 eV per atom and volumes by 1.5% on average. Its competing phases and elements may have used any of our builds. Put on one zero, their energies agreed within 0.13 meV per atom in nine of ten, but about one magnetic run in fifty ended in another state."}, "notes": ["A learned potential took the relaxation's first steps, and DFT finished it. No distortion of lower symmetry was looked for, except any that an order of spins or orbitals brings, so the crystal may be unstable against one.", "The values with spin–orbit coupling rest on a further run, with no atom moved. All the others leave it out.", "The hull is built from a list of measured and predicted phases of these elements, in the same method. Most of those were relaxed by a learned potential and then loosely by DFT, which in a few left the potential's cell as it was.", "In our tests the cohesive energies of 22 transition metals missed by 0.4 eV per atom on average, and a compound carries its elements' errors in proportion.", "The states at the Fermi level are averaged over about 0.1 eV.", "A label such as Hf1 counts that element's sites, in the structure's order.", "The formation energy is relative to hcp Hf, ω-Zr (lower in r²SCAN than its usual form) and ferromagnetic fcc Ni."], "structure": {"cell": {"a": 10.546, "b": 3.23, "c": 7.842, "beta": 123.94}, "sites": [["Hf", "2a", 0, 0, 0], ["Hf", "2a", 0.4172, 0, 0.2846], ["Zr", "2a", 0.1554, 0, 0.7139], ["Zr", "2a", 0.7397, 0, 0.4229], ["Ni", "2a", 0.4425, 0, 0.7002], ["Ni", "2a", 0.7133, 0, 0.0155]], "relaxed_in": "r²SCAN", "before_relaxation": {"source": "a calculated one from the Alexandria database", "space_group": "Cm", "cell": {"a": 10.485, "b": 3.245, "c": 7.899, "beta": 123.48}, "sites": [["Hf", "2a", 0, 0, 0], ["Hf", "2a", 0.4155, 0, 0.2836], ["Zr", "2a", 0.1527, 0, 0.7048], ["Zr", "2a", 0.7371, 0, 0.4164], ["Ni", "2a", 0.4405, 0, 0.7], ["Ni", "2a", 0.7134, 0, 0.0098]]}}, "values": {"formation_energy_eV_per_atom": -0.294, "energy_above_hull_meV_per_atom": 40, "cohesive_energy_eV_per_atom": 5.86, "band_gap_eV": 0.0, "states_at_fermi_level_per_eV_per_atom": 0.91, "unenhanced_sommerfeld_coefficient_mJ_per_K2_per_mol_of_atoms": 2.15, "density_g_per_cm3": 9.84, "volume_Å3_per_atom": 18.47, "magnetic_order": "none", "formation_energy_with_spin_orbit_eV_per_atom": -0.298, "band_gap_with_spin_orbit_eV": 0.0, "states_at_fermi_level_with_spin_orbit_per_eV_per_atom": 0.91, "dimensions_of_bonding": 3, "is_polar": true, "nearest_neighbours_Å": {"Ni–Ni": 2.53, "Hf–Ni": 2.57, "Zr–Ni": 2.59}, "neighbours": {"Hf1": "5 Ni (2 at 2.63, 2 at 2.72 and 1 at 3.09 Å), 4 Hf (2 at 3.23 and 2 at 3.24 Å) and 5 Zr (2 at 3.26, 2 at 3.43 and 1 at 3.44 Å)", "Hf2": "3 Ni (2 at 2.57 and 1 at 3.12 Å, the nearest two 78° apart), 5 Zr (1 at 2.94, 2 at 3.09 and 2 at 3.29 Å) and 4 Hf (2 at 3.23 and 2 at 3.24 Å)", "Zr1": "5 Ni (2 at 2.64, 2 at 2.72 and 1 at 3.09 Å), 4 Zr (2 at 3.23 and 2 at 3.30 Å) and 5 Hf (2 at 3.29, 2 at 3.43 and 1 at 3.44 Å)", "Zr2": "3 Ni (2 at 2.59 and 1 at 3.05 Å, the nearest two 77° apart), 5 Hf (1 at 2.94, 2 at 3.09 and 2 at 3.26 Å) and 4 Zr (2 at 3.23 and 2 at 3.30 Å)", "Ni1": "1 Ni at 2.53 Å, 5 Zr (2 at 2.59, 2 at 2.72 and 1 at 3.09 Å) and 3 Hf (2 at 2.63 and 1 at 3.12 Å)", "Ni2": "1 Ni at 2.53 Å, 5 Hf (2 at 2.57, 2 at 2.72 and 1 at 3.09 Å) and 3 Zr (2 at 2.64 and 1 at 3.05 Å)"}, "lowest_mixture_of_other_formulas": [{"formula": "HfNi", "space_group": "Cmcm", "share_of_atoms": 0.5, "formation_energy_eV_per_atom": -0.5, "structure_is_from": "the Materials Project"}, {"formula": "HfZr2", "space_group": "P6/mmm", "share_of_atoms": 0.25, "formation_energy_eV_per_atom": -0.03, "structure_is_from": "OQMD"}, {"formula": "Zr2Ni", "space_group": "I4/mcm", "share_of_atoms": 0.25, "formation_energy_eV_per_atom": -0.305, "structure_is_from": "the Materials Project"}], "energy_above_that_mixture_meV_per_atom": 40}, "notes_on_the_results": {"notes": ["Another structure of this formula, one from Alexandria in space group Fmmm, lies 21 meV per atom below the crystal. That structure has a formation energy of −0.315 eV per atom and 18.0 Å³ per atom, and is listed with 6 atoms in its primitive cell. On its own mesh of k-points, that structure's gap is zero in r²SCAN.", "No lower state came from starting with parallel or opposed spins."]}, "run_times": {"relaxation_and_ground_state": ["The learned potential PET-OMat, first guess at the structure, which DFT may not use (6 atoms): 9 s on 4 vCPUs (AMD EPYC).", "r²SCAN single point, 18 runs (6 atoms): from 30 s (400 k-points, light settings) to 92 s (882 k-points) on 4 vCPUs (Intel Xeon), summing to 17 min.", "r²SCAN single point, 4 runs (12 atoms, spin-polarised, light settings): from 38 s (192 k-points) to 58 s (200 k-points) on 16 vCPUs (Intel Xeon), summing to 3.2 min.", "r²SCAN relaxation (6 atoms, 400 k-points, 6 steps): 41 s on 16 vCPUs (Intel Xeon).", "r²SCAN single point with band energies (6 atoms, 400 k-points, bands at 546 k-points): 44 s on 16 vCPUs (Intel Xeon).", "r²SCAN single point with density of states (6 atoms, 192 k-points, 1,536-point k-mesh for the density of states): 17 s on 16 vCPUs (Intel Xeon).", "r²SCAN+SOC single point with density of states (6 atoms, 192 k-points, 1,536-point k-mesh for the density of states): 70 s on 16 vCPUs (Intel Xeon).", "Together these used 2.7 vCPU-hours."]}}